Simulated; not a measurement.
{"formula": "NbW2Cr", "space_group": "F-43m", "property": "plasma frequency and Fermi velocity", "method": {"name": "r²SCAN", "program": "The DFT code and BoltzTraP2 26.3.1", "known_error": "In our tests on 28 metals, its plasma frequencies missed the measured ones by 13% in the median and were mostly too high, most of all in the magnets Fe and FeSn, at 1.7 and 2.6 times the measured."}, "notes": ["BoltzTraP2 interpolated the bands from 286 irreducible k-points. The sums over the Fermi surface are at 300 K, without spin–orbit coupling. The plasma frequency is Drude's, unscreened. All electrons are taken to have one mean free path λ, which isn't calculated. Correlations that make electrons heavier are left out.", "The remaining notes are on the crystal's structure and ground state.", "r²SCAN puts the magnetic metals Cr, Fe and Co too low in energy beside many of their compounds, so one that has been made can seem unstable, most of all where that element is among its competing phases."], "structure": {"cell": {"a": 6.258}, "sites": [["Nb", "4a", 0, 0, 0], ["W", "4b", 0.5, 0.5, 0.5], ["W", "4c", 0.25, 0.25, 0.25], ["Cr", "4d", 0.75, 0.75, 0.75]], "relaxed_in": "r²SCAN", "starting_structure": "a calculated one from the Open Quantum Materials Database"}, "values": {"plasma_frequency_eV": 6.38, "rms_fermi_velocity_1e5_m_per_s": 6.65, "resistivity_times_mean_free_path_1e-16_ohm_m2": 8.7}, "ground_state": {"method": "r²SCAN", "program": "dft", "energy_above_hull_meV_per_atom": 129, "magnetic_order": "none"}, "notes_on_the_results": {"notes": ["On their own k-mesh, these sums have 0.54 states per eV and atom at the Fermi level."]}, "run_times": {"this_property": ["r²SCAN single point with band energies, 5 runs (4 atoms, 9×9×9 k-mesh): from 7 s (bands at 56 k-points) to 17 s (bands at 320 k-points) on 4 vCPUs (AMD EPYC), summing to 62 s.", "BoltzTraP2, band interpolation and Boltzmann transport, 3 runs (4 atoms, 5 bands): from 8 s (56 irreducible k-points) to 12 s (286 irreducible k-points) on 4 vCPUs (AMD EPYC), summing to 28 s.", "Together these used 6.0 vCPU-minutes."]}}